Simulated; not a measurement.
{"formula": "Au3Zn", "space_group": "I4_1/acd", "property": "plasma frequency and Fermi velocity", "method": {"name": "r²SCAN", "program": "The DFT code and BoltzTraP2 26.3.1", "known_error": "In our tests on 28 metals, its plasma frequencies missed the measured ones by 13% in the median and were mostly too high, most of all in the magnets Fe and FeSn, at 1.7 and 2.6 times the measured."}, "notes": ["BoltzTraP2 interpolated the bands from 1872 irreducible k-points. The sums over the Fermi surface are at 300 K, without spin–orbit coupling. The plasma frequency is Drude's, unscreened. All electrons are taken to have one mean free path λ, which isn't calculated. Correlations that make electrons heavier are left out."], "structure": {"origin_choice": 2, "cell": {"a": 5.67, "c": 33.104}, "sites": [["Au", "16d", 0, 0.25, 0.3155], ["Au", "16e", 0.2488, 0, 0.25], ["Au", "16f", 0.18, 0.43, 0.125], ["Zn", "16d", 0, 0.25, 0.0565]], "relaxed_in": "r²SCAN", "starting_structure": "a measured one from the Crystallography Open Database"}, "values": {"plasma_frequency_eV": 4.65, "rms_fermi_velocity_1e5_m_per_s": 8.07, "resistivity_times_mean_free_path_1e-16_ohm_m2": 20.3, "lowest_plasma_frequency_eV": 4.63, "highest_plasma_frequency_eV": 4.67, "resistivity_times_mean_free_path_along_best_axis_1e-16_ohm_m2": 19.7, "resistivity_times_mean_free_path_along_worst_axis_1e-16_ohm_m2": 21.6}, "ground_state": {"method": "r²SCAN", "program": "dft", "energy_above_hull_meV_per_atom": 0, "magnetic_order": "none"}, "notes_on_the_results": {"notes": ["The plasma frequency is 4.67 eV in the ab plane and 4.63 along c, with a root mean square of 4.65. On their own k-mesh, these sums have 0.21 states per eV and atom at the Fermi level.", "The resistivity times λ is 19.7 × 10⁻¹⁶ Ω m² in the ab plane and 21.6 along c, with a harmonic mean of 20.3."]}, "run_times": {"this_property": ["r²SCAN single point with band energies, 16 runs (32 atoms, 100 k-points): from 19 s (bands at 21 k-points) to 3.5 min (bands at 374 k-points) on 16 vCPUs, summing to 27 min.", "BoltzTraP2, band interpolation and Boltzmann transport, 6 runs (32 atoms, 11 bands): from 5 s (21 irreducible k-points) to 31 s (1,872 irreducible k-points) on 4 vCPUs (Intel Xeon), summing to 69 s.", "Together these used 7.3 vCPU-hours."]}}